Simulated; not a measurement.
{"material": "amorphous Si₀.₆Be₀.₄O₁.₆ on GaN", "family": "amorphous insulators on GaN and silicon carbide", "design": {"channel": "GaN", "host": "Si", "guest": "Be", "share": 0.4, "nitrogen": 0}, "what": "one periodic stack of amorphous Si₀.₆Be₀.₄O₁.₆ and GaN(0001), with two interfaces", "formula": "Be20Ga120H18N120O89Si30", "method": "Quenched from the melt with the learned potential PET-MAD, and partly relaxed in r²SCAN with the channel's inner planes held. The barriers use this stack's line-up, HSE06 edges for the channel, and dielectric-dependent PBE0 edges for the vibrating glass. The channel is two mirrored halves, whose backs are capped with hydrogen and face each other across a gap.", "check_against_measurements": {"summary": "Barriers for holes were compared with 18 photoemission values from three groups, mostly of simple oxides on GaN. A change of insulator within one group's values was 0.63 eV off, against 1.03 eV for predicting no change, but among the metal oxides alone it was hardly better than predicting no change. Barriers for electrons failed the same check (1.6 eV off, no better than no change), and oxynitrides, the interface's own dipole and the other properties are unchecked.", "properties": {"barrier for holes": {"bar": "missed, with an error in a change of 0.63 eV, where 0.5 was allowed and predicting no change gives 1.03", "least_change_taken_as_resolved": "0.65 eV"}}, "failed": {"barrier for electrons": "an error in a change of 1.63 eV, against a bar of 0.50 and 1.60 for predicting no change"}}, "known_limit": "Against 12 measured cases on GaN and SiC, ten of this method's conduction edges were within about 0.8 eV, as often high as low. MgO's was about 3 eV too low, and that of an oxide of Al and Ti 1.5 eV too high. So a change in the barrier for electrons between insulators was no better than predicting none.", "caveats": ["By our own rule, a cell is partly crystallised if its cations' strongest Bragg peak is over half a perfect crystal's. Glassy ones have 0.15 to 0.4 of it, and some lie between.", "The hybrid's gaps of these glasses can miss those of real films by about 2 eV either way. Silica's is 9.9 eV against a measured 8.9 (Afanas'ev and Stesmans, 2000), and MgO's barriers on GaN are 2.3 eV for holes and 0.1 for electrons, against a measured 1.2 and 2.8 (Supardan and colleagues, 2019)."], "against_photoemission": "This very pair wasn't compared. In the check's SiO₂ on GaN, the barrier for holes is within 0.1 eV of the median of 2 series of measurements (whose values span 1.2 eV). This design may miss by another amount.", "quench_ps": 13.8, "partly_crystallised": false, "strongest_bragg_peak_of_the_cations": 0.19, "barriers_ev": {"electrons": 5.349, "holes": 0.762}, "r2scan_gap_at_one_k_point_ev": 0.337, "largest_force_left_ev_angstrom": 0.076, "structure_from_learned_potential": {"lattice_angstrom": [[9.567, 5.524, 0.0], [-9.567, 5.524, 0.0], [0.0, 0.0, 47.169]], "sites_fractional": [["Ga", 0.0038, 0.5065, 0.5955], ["Ga", 0.1654, 0.8326, 0.5938], ["Ga", 0.007, 0.0033, 0.5978], ["Ga", 0.1731, 0.3441, 0.5953], ["Ga", 0.3348, 0.6755, 0.5914], ["Ga", 0.3315, 0.1661, 0.5947], ["Ga", 0.5, 0.4979, 0.5938], ["Ga", 0.663, 0.836, 0.596], ["Ga", 0.5011, 0.0012, 0.5917], ["Ga", 0.6661, 0.3367, 0.5914], ["Ga", 0.8295, 0.668, 0.5961], ["Ga", 0.8364, 0.1737, 0.5943], ["N", 0.1648, 0.6695, 0.5796], ["N", 0.331, 0.9996, 0.5812], ["N", 0.1677, 0.1723, 0.5823], ["N", 0.3389, 0.5082, 0.5805], ["N", 0.5051, 0.8398, 0.5786], ["N", 0.4967, 0.3311, 0.58], ["N", 0.6641, 0.6687, 0.5818], ["N", 0.8377, 0.003, 0.5842], ["N", 0.6689, 0.1701, 0.5794], ["N", 0.835, 0.504, 0.5817], ["N", 0.9982, 0.8341, 0.5821], ["N", 0.0043, 0.3398, 0.582], ["Ga", 0.166, 0.667, 0.5389], ["Ga", 0.3328, 0.9998, 0.5394], ["Ga", 0.1663, 0.1673, 0.5404], ["Ga", 0.3342, 0.5008, 0.5394], ["Ga", 0.5014, 0.8342, 0.5385], ["Ga", 0.4991, 0.3328, 0.539], ["Ga", 0.6663, 0.6672, 0.5402], ["Ga", 0.8341, 0.0, 0.541], ["Ga", 0.6673, 0.1669, 0.5388], ["Ga", 0.8345, 0.5014, 0.5399], ["Ga", 0.9993, 0.8334, 0.5403], ["Ga", 0.0009, 0.3347, 0.5401], ["N", 0.0, 0.5, 0.5262], ["N", 0.1667, 0.8333, 0.5262], ["N", 0.0, 0.0, 0.5262], ["N", 0.1667, 0.3333, 0.5262], ["N", 0.3333, 0.6667, 0.5262], ["N", 0.3333, 0.1667, 0.5262], ["N", 0.5, 0.5, 0.5262], ["N", 0.6667, 0.8333, 0.5262], ["N", 0.5, 0.0, 0.5262], ["N", 0.6667, 0.3333, 0.5262], ["N", 0.8333, 0.6667, 0.5262], ["N", 0.8333, 0.1667, 0.5262], ["Ga", 0.0, 0.5, 0.4847], ["Ga", 0.1667, 0.8333, 0.4847], ["Ga", 0.0, 0.0, 0.4847], ["Ga", 0.1667, 0.3333, 0.4847], ["Ga", 0.3333, 0.6667, 0.4847], ["Ga", 0.3333, 0.1667, 0.4847], ["Ga", 0.5, 0.5, 0.4847], ["Ga", 0.6667, 0.8333, 0.4847], ["Ga", 0.5, 0.0, 0.4847], ["Ga", 0.6667, 0.3333, 0.4847], ["Ga", 0.8333, 0.6667, 0.4847], ["Ga", 0.8333, 0.1667, 0.4847], ["N", 0.1667, 0.6667, 0.4711], ["N", 0.3333, 1.0, 0.4711], ["N", 0.1667, 0.1667, 0.4711], ["N", 0.3333, 0.5, 0.4711], ["N", 0.5, 0.8333, 0.4711], ["N", 0.5, 0.3333, 0.4711], ["N", 0.6667, 0.6667, 0.4711], ["N", 0.8333, 1.0, 0.4711], ["N", 0.6667, 0.1667, 0.4711], ["N", 0.8333, 0.5, 0.4711], ["N", 0.0, 0.8333, 0.4711], ["N", 1.0, 0.3333, 0.4711], ["Ga", 0.1667, 0.6667, 0.4296], ["Ga", 0.3333, 1.0, 0.4296], ["Ga", 0.1667, 0.1667, 0.4296], ["Ga", 0.3333, 0.5, 0.4296], ["Ga", 0.5, 0.8333, 0.4296], ["Ga", 0.5, 0.3333, 0.4296], ["Ga", 0.6667, 0.6667, 0.4296], ["Ga", 0.8333, 1.0, 0.4296], ["Ga", 0.6667, 0.1667, 0.4296], ["Ga", 0.8333, 0.5, 0.4296], ["Ga", 0.0, 0.8333, 0.4296], ["Ga", 1.0, 0.3333, 0.4296], ["N", 0.0, 0.5, 0.4161], ["N", 0.1667, 0.8333, 0.4161], ["N", 0.0, 0.0, 0.4161], ["N", 0.1667, 0.3333, 0.4161], ["N", 0.3333, 0.6667, 0.4161], ["N", 0.3333, 0.1667, 0.4161], ["N", 0.5, 0.5, 0.4161], ["N", 0.6667, 0.8333, 0.4161], ["N", 0.5, 0.0, 0.4161], ["N", 0.6667, 0.3333, 0.4161], ["N", 0.8333, 0.6667, 0.4161], ["N", 0.8333, 0.1667, 0.4161], ["Ga", 0.0, 0.5, 0.3746], ["Ga", 0.1667, 0.8333, 0.3746], ["Ga", 0.0, 0.0, 0.3746], ["Ga", 0.1667, 0.3333, 0.3746], ["Ga", 0.3333, 0.6667, 0.3746], ["Ga", 0.3333, 0.1667, 0.3746], ["Ga", 0.5, 0.5, 0.3746], ["Ga", 0.6667, 0.8333, 0.3746], ["Ga", 0.5, 0.0, 0.3746], ["Ga", 0.6667, 0.3333, 0.3746], ["Ga", 0.8333, 0.6667, 0.3746], ["Ga", 0.8333, 0.1667, 0.3746], ["N", 0.1667, 0.6667, 0.361], ["N", 0.3333, 1.0, 0.361], ["N", 0.1667, 0.1667, 0.361], ["N", 0.3333, 0.5, 0.361], ["N", 0.5, 0.8333, 0.361], ["N", 0.5, 0.3333, 0.361], ["N", 0.6667, 0.6667, 0.361], ["N", 0.8333, 1.0, 0.361], ["N", 0.6667, 0.1667, 0.361], ["N", 0.8333, 0.5, 0.361], ["N", 0.0, 0.8333, 0.361], ["N", 1.0, 0.3333, 0.361], ["H", 0.3333, 1.0, 0.3394], ["H", 0.1667, 0.1667, 0.3394], ["H", 0.3333, 0.5, 0.3394], ["H", 0.5, 0.8333, 0.3394], ["H", 0.6667, 0.6667, 0.3394], ["H", 0.6667, 0.1667, 0.3394], ["H", 0.8333, 0.5, 0.3394], ["H", 0.0, 0.8333, 0.3394], ["H", 1.0, 0.3333, 0.3394], ["Ga", 0.9963, 0.5034, 0.9989], ["Ga", 0.1663, 0.8355, 0.9997], ["Ga", 0.0047, 0.0031, 0.9985], ["Ga", 0.1721, 0.343, 0.997], ["Ga", 0.3288, 0.6686, 0.0014], ["Ga", 0.3389, 0.1783, 0.9991], ["Ga", 0.4997, 0.5056, 0.0025], ["Ga", 0.6691, 0.8347, 0.0062], ["Ga", 0.5024, 0.0075, 0.006], ["Ga", 0.6653, 0.3441, 0.0027], ["Ga", 0.8368, 0.6706, 0.0006], ["Ga", 0.8329, 0.1721, 0.9961], ["N", 0.1643, 0.6701, 0.0142], ["N", 0.3331, 0.004, 0.0124], ["N", 0.1688, 0.1742, 0.0117], ["N", 0.3291, 0.5029, 0.0152], ["N", 0.5021, 0.8385, 0.0133], ["N", 0.4979, 0.3397, 0.016], ["N", 0.6717, 0.6714, 0.0149], ["N", 0.8355, 0.0058, 0.0118], ["N", 0.6687, 0.1738, 0.0131], ["N", 0.8337, 0.5036, 0.0157], ["N", 0.0038, 0.8394, 0.0141], ["N", 0.0007, 0.3355, 0.0108], ["Ga", 0.1652, 0.6665, 0.0551], ["Ga", 0.331, 0.0003, 0.0554], ["Ga", 0.1673, 0.1687, 0.0539], ["Ga", 0.3316, 0.4989, 0.0556], ["Ga", 0.4989, 0.8323, 0.0565], ["Ga", 0.4994, 0.3338, 0.0562], ["Ga", 0.6678, 0.6655, 0.0563], ["Ga", 0.8362, 0.003, 0.0549], ["Ga", 0.6693, 0.1695, 0.0555], ["Ga", 0.8344, 0.501, 0.0558], ["Ga", 0.0003, 0.8339, 0.055], ["Ga", 0.0012, 0.3345, 0.0536], ["N", 0.0, 0.5, 0.0686], ["N", 0.1667, 0.8333, 0.0686], ["N", 0.0, 0.0, 0.0686], ["N", 0.1667, 0.3333, 0.0686], ["N", 0.3333, 0.6667, 0.0686], ["N", 0.3333, 0.1667, 0.0686], ["N", 0.5, 0.5, 0.0686], ["N", 0.6667, 0.8333, 0.0686], ["N", 0.5, 0.0, 0.0686], ["N", 0.6667, 0.3333, 0.0686], ["N", 0.8333, 0.6667, 0.0686], ["N", 0.8333, 0.1667, 0.0686], ["Ga", 0.0, 0.5, 0.1101], ["Ga", 0.1667, 0.8333, 0.1101], ["Ga", 0.0, 0.0, 0.1101], ["Ga", 0.1667, 0.3333, 0.1101], ["Ga", 0.3333, 0.6667, 0.1101], ["Ga", 0.3333, 0.1667, 0.1101], ["Ga", 0.5, 0.5, 0.1101], ["Ga", 0.6667, 0.8333, 0.1101], ["Ga", 0.5, 0.0, 0.1101], ["Ga", 0.6667, 0.3333, 0.1101], ["Ga", 0.8333, 0.6667, 0.1101], ["Ga", 0.8333, 0.1667, 0.1101], ["N", 0.1667, 0.6667, 0.1237], ["N", 0.3333, 1.0, 0.1237], ["N", 0.1667, 0.1667, 0.1237], ["N", 0.3333, 0.5, 0.1237], ["N", 0.5, 0.8333, 0.1237], ["N", 0.5, 0.3333, 0.1237], ["N", 0.6667, 0.6667, 0.1237], ["N", 0.8333, 1.0, 0.1237], ["N", 0.6667, 0.1667, 0.1237], ["N", 0.8333, 0.5, 0.1237], ["N", 0.0, 0.8333, 0.1237], ["N", 1.0, 0.3333, 0.1237], ["Ga", 0.1667, 0.6667, 0.1652], ["Ga", 0.3333, 1.0, 0.1652], ["Ga", 0.1667, 0.1667, 0.1652], ["Ga", 0.3333, 0.5, 0.1652], ["Ga", 0.5, 0.8333, 0.1652], ["Ga", 0.5, 0.3333, 0.1652], ["Ga", 0.6667, 0.6667, 0.1652], ["Ga", 0.8333, 1.0, 0.1652], ["Ga", 0.6667, 0.1667, 0.1652], ["Ga", 0.8333, 0.5, 0.1652], ["Ga", 0.0, 0.8333, 0.1652], ["Ga", 1.0, 0.3333, 0.1652], ["N", 0.0, 0.5, 0.1788], ["N", 0.1667, 0.8333, 0.1788], ["N", 0.0, 0.0, 0.1788], ["N", 0.1667, 0.3333, 0.1788], ["N", 0.3333, 0.6667, 0.1788], ["N", 0.3333, 0.1667, 0.1788], ["N", 0.5, 0.5, 0.1788], ["N", 0.6667, 0.8333, 0.1788], ["N", 0.5, 0.0, 0.1788], ["N", 0.6667, 0.3333, 0.1788], ["N", 0.8333, 0.6667, 0.1788], ["N", 0.8333, 0.1667, 0.1788], ["Ga", 0.0, 0.5, 0.2202], ["Ga", 0.1667, 0.8333, 0.2202], ["Ga", 0.0, 0.0, 0.2202], ["Ga", 0.1667, 0.3333, 0.2202], ["Ga", 0.3333, 0.6667, 0.2202], ["Ga", 0.3333, 0.1667, 0.2202], ["Ga", 0.5, 0.5, 0.2202], ["Ga", 0.6667, 0.8333, 0.2202], ["Ga", 0.5, 0.0, 0.2202], ["Ga", 0.6667, 0.3333, 0.2202], ["Ga", 0.8333, 0.6667, 0.2202], ["Ga", 0.8333, 0.1667, 0.2202], ["N", 0.1667, 0.6667, 0.2338], ["N", 0.3333, 1.0, 0.2338], ["N", 0.1667, 0.1667, 0.2338], ["N", 0.3333, 0.5, 0.2338], ["N", 0.5, 0.8333, 0.2338], ["N", 0.5, 0.3333, 0.2338], ["N", 0.6667, 0.6667, 0.2338], ["N", 0.8333, 1.0, 0.2338], ["N", 0.6667, 0.1667, 0.2338], ["N", 0.8333, 0.5, 0.2338], ["N", 0.0, 0.8333, 0.2338], ["N", 1.0, 0.3333, 0.2338], ["H", 0.3333, 1.0, 0.2554], ["H", 0.1667, 0.1667, 0.2554], ["H", 0.3333, 0.5, 0.2554], ["H", 0.5, 0.8333, 0.2554], ["H", 0.6667, 0.6667, 0.2554], ["H", 0.6667, 0.1667, 0.2554], ["H", 0.8333, 0.5, 0.2554], ["H", 0.0, 0.8333, 0.2554], ["H", 1.0, 0.3333, 0.2554], ["O", 0.2227, 0.5076, 0.8539], ["Si", 0.4994, 0.2799, 0.8096], ["O", 0.9225, 0.5951, 0.8227], ["O", 0.3852, 0.2043, 0.9623], ["O", 0.4944, 0.561, 0.9671], ["O", 0.4129, 0.7964, 0.7211], ["O", 0.6356, 0.709, 0.8227], ["Be", 0.7629, 0.8311, 0.7038], ["O", 0.0611, 0.11, 0.7642], ["O", 0.9418, 0.5473, 0.8761], ["Si", 0.3618, 0.5523, 0.9506], ["Si", 0.2571, 0.3934, 0.8672], ["Be", 0.1385, 0.3106, 0.9264], ["O", 0.0943, 0.8929, 0.7668], ["O", 0.5395, 0.4395, 0.8155], ["O", 0.6831, 0.3329, 0.7175], ["Be", 0.1146, 0.1285, 0.6987], ["O", 0.6545, 0.3938, 0.9661], ["O", 0.866, 0.3332, 0.8323], ["O", 0.3632, 0.5339, 0.8104], ["Si", 0.5225, 0.5727, 0.8071], ["Si", 0.5992, 0.4065, 0.7018], ["Si", 0.3504, 0.4575, 0.6502], ["Si", 0.3066, 0.6523, 0.742], ["O", 0.1873, 0.2451, 0.7213], ["O", 0.8564, 0.2523, 0.703], ["O", 0.5682, 0.2009, 0.9268], ["Si", 0.3151, 0.8485, 0.6963], ["O", 0.3455, 0.9272, 0.7759], ["Be", 0.7216, 0.0029, 0.8744], ["O", 0.5054, 0.3005, 0.6778], ["O", 0.8471, 0.4119, 0.7809], ["O", 0.1926, 0.6933, 0.6802], ["O", 0.3251, 0.3811, 0.6802], ["O", 0.0547, 0.0036, 0.6358], ["O", 0.7583, 0.7538, 0.7305], ["Si", 0.8435, 0.4241, 0.8967], ["Be", 0.7554, 0.7842, 0.8415], ["Si", 0.9381, 0.4683, 0.8103], ["O", 0.9068, 0.8875, 0.9116], ["Be", 0.9771, 0.2498, 0.6905], ["Si", 0.2063, 0.0082, 0.6534], ["Be", 0.5563, 0.2114, 0.8949], ["O", 0.1493, 0.8077, 0.96], ["O", 0.742, 0.047, 0.9059], ["O", 0.3491, 0.3461, 0.7662], ["Si", 0.7153, 0.2312, 0.8457], ["Be", 0.4873, 0.3022, 0.6464], ["O", 0.0223, 0.9913, 0.9611], ["Be", 0.2133, 0.2079, 0.7543], ["Si", 0.0145, 0.9696, 0.7811], ["O", 0.7852, 0.486, 0.9197], ["Be", 0.4343, 0.2769, 0.7541], ["O", 0.846, 0.7304, 0.8608], ["O", 0.7952, 0.1584, 0.9589], ["O", 0.1172, 0.4117, 0.6945], ["O", 0.3446, 0.7442, 0.627], ["O", 0.6355, 0.3129, 0.6312], ["Si", 0.5911, 0.9128, 0.7271], ["Si", 0.2536, 0.9584, 0.7545], ["Be", 0.9768, 0.9896, 0.6668], ["O", 0.5531, 0.2846, 0.7758], ["O", 0.3104, 0.1237, 0.7478], ["O", 0.2159, 0.3908, 0.9564], ["O", 0.6797, 0.9048, 0.7016], ["O", 0.7028, 0.2998, 0.8775], ["Si", 0.2602, 0.0468, 0.8898], ["O", 0.9653, 0.524, 0.962], ["Si", 0.5235, 0.2983, 0.943], ["O", 0.6599, 0.6568, 0.9018], ["O", 0.3246, 0.6663, 0.963], ["O", 0.0344, 0.5598, 0.6331], ["Si", 0.4704, 0.7704, 0.6482], ["O", 0.5948, 0.2347, 0.827], ["Be", 0.8002, 0.5062, 0.9511], ["O", 0.7014, 0.5576, 0.6867], ["O", 0.8437, 0.8566, 0.7818], ["Si", 0.82, 0.6782, 0.667], ["Si", 0.1945, 0.1159, 0.8338], ["Be", 0.3421, 0.806, 0.7924], ["O", 0.4077, 0.5822, 0.9183], ["O", 0.6253, 0.1471, 0.6744], ["O", 0.1759, 0.0125, 0.8602], ["O", 0.248, 0.8879, 0.7224], ["O", 0.9008, 0.327, 0.9121], ["O", 0.6022, 0.0662, 0.7268], ["Si", 0.2506, 0.58, 0.8225], ["Si", 0.6723, 0.1929, 0.6414], ["O", 0.4628, 0.4295, 0.6321], ["Si", 0.7953, 0.7877, 0.888], ["O", 0.0593, 0.0146, 0.8145], ["O", 0.9933, 0.126, 0.6822], ["O", 0.3449, 0.5286, 0.7296], ["O", 0.5753, 0.6152, 0.7719], ["Be", 0.9115, 0.6283, 0.8532], ["O", 0.3285, 0.9776, 0.6727], ["O", 0.4291, 0.4661, 0.8725], ["O", 0.8583, 0.6691, 0.9625], ["O", 0.6894, 0.0798, 0.8521], ["O", 0.1533, 0.601, 0.7311], ["O", 0.5172, 0.4168, 0.7291], ["O", 0.4279, 0.6185, 0.6607], ["O", 0.7909, 0.654, 0.6336], ["O", 0.1727, 0.0879, 0.9133], ["O", 0.3531, 0.6961, 0.7727], ["Be", 0.7081, 0.3514, 0.7702], ["O", 0.8471, 0.8333, 0.6762], ["O", 0.4971, 0.4004, 0.9224], ["O", 0.9644, 0.6777, 0.6739], ["O", 0.3124, 0.7456, 0.8223], ["O", 0.1316, 0.0152, 0.6826], ["O", 0.4152, 0.1654, 0.8827], ["O", 0.3372, 0.1674, 0.8151], ["O", 0.2023, 0.2562, 0.8467], ["Be", 0.1204, 0.551, 0.7017], ["Si", 0.2479, 0.3967, 0.7076], ["Si", 0.6979, 0.201, 0.7067], ["O", 0.9934, 0.1619, 0.9286], ["Be", 0.4747, 0.0087, 0.6616], ["Be", 0.4523, 0.4821, 0.7507], ["Si", 0.0221, 0.0253, 0.9281], ["O", 0.8199, 0.2162, 0.6319], ["O", 0.5343, 0.0459, 0.6303], ["Be", 0.9996, 0.6756, 0.9572], ["Si", 0.8422, 0.1722, 0.9257], ["O", 0.2542, 0.9114, 0.905], ["O", 0.2082, 0.398, 0.6325], ["O", 0.7511, 0.8795, 0.8673], ["Si", 0.5027, 0.5246, 0.9029], ["O", 0.1556, 0.8422, 0.6361], ["O", 0.6321, 0.871, 0.7569], ["O", 0.4563, 0.8676, 0.6735], ["O", 0.6221, 0.8385, 0.6336], ["Be", 0.2262, 0.8633, 0.9332], ["O", 0.1863, 0.3504, 0.8977], ["Si", 0.7095, 0.7762, 0.7609], ["O", 0.3319, 0.1453, 0.635], ["O", 0.0991, 0.5036, 0.8058], ["Si", 0.0864, 0.6886, 0.6538]]}, "structure_after_r2scan": {"lattice_angstrom": [[9.567, 5.524, 0.0], [-9.567, 5.524, 0.0], [0.0, 0.0, 47.169]], "sites_fractional": [["Ga", 0.0034, 0.5028, 0.5953], ["Ga", 0.1646, 0.8285, 0.5942], ["Ga", 0.0064, 0.999, 0.5982], ["Ga", 0.1725, 0.3408, 0.5957], ["Ga", 0.335, 0.6718, 0.5918], ["Ga", 0.3305, 0.1625, 0.5954], ["Ga", 0.4995, 0.4934, 0.5945], ["Ga", 0.6624, 0.8321, 0.5961], ["Ga", 0.5002, 0.998, 0.592], ["Ga", 0.6659, 0.3331, 0.5922], ["Ga", 0.8293, 0.6642, 0.5965], ["Ga", 0.8357, 0.1703, 0.5946], ["N", 0.1655, 0.6669, 0.5796], ["N", 0.33, 0.9964, 0.5813], ["N", 0.1674, 0.169, 0.5826], ["N", 0.3391, 0.5046, 0.5807], ["N", 0.5047, 0.8371, 0.5788], ["N", 0.4965, 0.3273, 0.5803], ["N", 0.6638, 0.6648, 0.5821], ["N", 0.8373, 0.9999, 0.5842], ["N", 0.6682, 0.1671, 0.5795], ["N", 0.8343, 0.5002, 0.5817], ["N", 0.9979, 0.8303, 0.5822], ["N", 0.0039, 0.3364, 0.5819], ["Ga", 0.1662, 0.6669, 0.5391], ["Ga", 0.3326, 0.9995, 0.5397], ["Ga", 0.1664, 0.167, 0.5407], ["Ga", 0.3343, 0.5005, 0.5397], ["Ga", 0.5012, 0.834, 0.5387], ["Ga", 0.499, 0.3323, 0.5394], ["Ga", 0.6661, 0.6666, 0.5405], ["Ga", 0.8341, 0.9996, 0.5412], ["Ga", 0.6672, 0.1668, 0.539], ["Ga", 0.8342, 0.5009, 0.5402], ["Ga", 0.9991, 0.8329, 0.5405], ["Ga", 0.001, 0.3342, 0.5403], ["N", 0.0, 0.5, 0.5262], ["N", 0.1667, 0.8333, 0.5262], ["N", 0.0, 0.0, 0.5262], ["N", 0.1667, 0.3333, 0.5262], ["N", 0.3333, 0.6667, 0.5262], ["N", 0.3333, 0.1667, 0.5262], ["N", 0.5, 0.5, 0.5262], ["N", 0.6667, 0.8333, 0.5262], ["N", 0.5, 0.0, 0.5262], ["N", 0.6667, 0.3333, 0.5262], ["N", 0.8333, 0.6667, 0.5262], ["N", 0.8333, 0.1667, 0.5262], ["Ga", 0.0, 0.5, 0.4847], ["Ga", 0.1667, 0.8333, 0.4847], ["Ga", 0.0, 0.0, 0.4847], ["Ga", 0.1667, 0.3333, 0.4847], ["Ga", 0.3333, 0.6667, 0.4847], ["Ga", 0.3333, 0.1667, 0.4847], ["Ga", 0.5, 0.5, 0.4847], ["Ga", 0.6667, 0.8333, 0.4847], ["Ga", 0.5, 0.0, 0.4847], ["Ga", 0.6667, 0.3333, 0.4847], ["Ga", 0.8333, 0.6667, 0.4847], ["Ga", 0.8333, 0.1667, 0.4847], ["N", 0.1667, 0.6667, 0.4711], ["N", 0.3333, 1.0, 0.4711], ["N", 0.1667, 0.1667, 0.4711], ["N", 0.3333, 0.5, 0.4711], ["N", 0.5, 0.8333, 0.4711], ["N", 0.5, 0.3333, 0.4711], ["N", 0.6667, 0.6667, 0.4711], ["N", 0.8333, 1.0, 0.4711], ["N", 0.6667, 0.1667, 0.4711], ["N", 0.8333, 0.5, 0.4711], ["N", 0.0, 0.8333, 0.4711], ["N", 1.0, 0.3333, 0.4711], ["Ga", 0.1667, 0.6667, 0.4296], ["Ga", 0.3333, 1.0, 0.4296], ["Ga", 0.1667, 0.1667, 0.4296], ["Ga", 0.3333, 0.5, 0.4296], ["Ga", 0.5, 0.8333, 0.4296], ["Ga", 0.5, 0.3333, 0.4296], ["Ga", 0.6667, 0.6667, 0.4296], ["Ga", 0.8333, 1.0, 0.4296], ["Ga", 0.6667, 0.1667, 0.4296], ["Ga", 0.8333, 0.5, 0.4296], ["Ga", 0.0, 0.8333, 0.4296], ["Ga", 1.0, 0.3333, 0.4296], ["N", 0.0, 0.5, 0.4161], ["N", 0.1667, 0.8333, 0.4161], ["N", 0.0, 0.0, 0.4161], ["N", 0.1667, 0.3333, 0.4161], ["N", 0.3333, 0.6667, 0.4161], ["N", 0.3333, 0.1667, 0.4161], ["N", 0.5, 0.5, 0.4161], ["N", 0.6667, 0.8333, 0.4161], ["N", 0.5, 0.0, 0.4161], ["N", 0.6667, 0.3333, 0.4161], ["N", 0.8333, 0.6667, 0.4161], ["N", 0.8333, 0.1667, 0.4161], ["Ga", 0.0, 0.5, 0.3746], ["Ga", 0.1667, 0.8333, 0.3746], ["Ga", 0.0, 0.0, 0.3746], ["Ga", 0.1667, 0.3333, 0.3746], ["Ga", 0.3333, 0.6667, 0.3746], ["Ga", 0.3333, 0.1667, 0.3746], ["Ga", 0.5, 0.5, 0.3746], ["Ga", 0.6667, 0.8333, 0.3746], ["Ga", 0.5, 0.0, 0.3746], ["Ga", 0.6667, 0.3333, 0.3746], ["Ga", 0.8333, 0.6667, 0.3746], ["Ga", 0.8333, 0.1667, 0.3746], ["N", 0.1667, 0.6667, 0.361], ["N", 0.3333, 1.0, 0.361], ["N", 0.1667, 0.1667, 0.361], ["N", 0.3333, 0.5, 0.361], ["N", 0.5, 0.8333, 0.361], ["N", 0.5, 0.3333, 0.361], ["N", 0.6667, 0.6667, 0.361], ["N", 0.8333, 1.0, 0.361], ["N", 0.6667, 0.1667, 0.361], ["N", 0.8333, 0.5, 0.361], ["N", 0.0, 0.8333, 0.361], ["N", 1.0, 0.3333, 0.361], ["H", 0.3333, 1.0, 0.3394], ["H", 0.1667, 0.1667, 0.3394], ["H", 0.3333, 0.5, 0.3394], ["H", 0.5, 0.8333, 0.3394], ["H", 0.6667, 0.6667, 0.3394], ["H", 0.6667, 0.1667, 0.3394], ["H", 0.8333, 0.5, 0.3394], ["H", 0.0, 0.8333, 0.3394], ["H", 1.0, 0.3333, 0.3394], ["Ga", 0.995, 0.4975, 0.9989], ["Ga", 0.1642, 0.83, 0.9992], ["Ga", 0.0033, 0.9972, 0.9983], ["Ga", 0.1709, 0.3374, 0.9968], ["Ga", 0.3267, 0.6625, 0.0002], ["Ga", 0.3377, 0.1727, 0.9989], ["Ga", 0.4983, 0.5011, 0.0022], ["Ga", 0.6682, 0.8319, 0.0051], ["Ga", 0.5012, 0.0038, 0.0051], ["Ga", 0.6638, 0.3393, 0.0025], ["Ga", 0.8355, 0.6654, 0.9995], ["Ga", 0.8319, 0.1659, 0.9962], ["N", 0.1639, 0.6653, 0.0139], ["N", 0.3312, 0.9987, 0.0127], ["N", 0.1677, 0.1692, 0.0116], ["N", 0.328, 0.4987, 0.015], ["N", 0.4999, 0.8339, 0.0128], ["N", 0.4968, 0.3356, 0.0158], ["N", 0.6707, 0.6682, 0.0143], ["N", 0.8354, 0.0012, 0.0122], ["N", 0.6682, 0.1696, 0.0131], ["N", 0.8324, 0.4994, 0.0155], ["N", 0.0019, 0.8333, 0.014], ["N", 0.9997, 0.3303, 0.0109], ["Ga", 0.1652, 0.666, 0.0547], ["Ga", 0.3307, 0.9996, 0.0551], ["Ga", 0.1671, 0.1682, 0.0536], ["Ga", 0.3313, 0.4986, 0.0553], ["Ga", 0.4986, 0.8319, 0.0559], ["Ga", 0.4993, 0.3335, 0.0559], ["Ga", 0.668, 0.6654, 0.0557], ["Ga", 0.8359, 0.0022, 0.0546], ["Ga", 0.669, 0.1689, 0.0552], ["Ga", 0.8341, 0.5007, 0.0555], ["Ga", 0.0001, 0.8331, 0.0547], ["Ga", 0.0011, 0.3338, 0.0534], ["N", 0.0, 0.5, 0.0686], ["N", 0.1667, 0.8333, 0.0686], ["N", 0.0, 0.0, 0.0686], ["N", 0.1667, 0.3333, 0.0686], ["N", 0.3333, 0.6667, 0.0686], ["N", 0.3333, 0.1667, 0.0686], ["N", 0.5, 0.5, 0.0686], ["N", 0.6667, 0.8333, 0.0686], ["N", 0.5, 0.0, 0.0686], ["N", 0.6667, 0.3333, 0.0686], ["N", 0.8333, 0.6667, 0.0686], ["N", 0.8333, 0.1667, 0.0686], ["Ga", 0.0, 0.5, 0.1101], ["Ga", 0.1667, 0.8333, 0.1101], ["Ga", 0.0, 0.0, 0.1101], ["Ga", 0.1667, 0.3333, 0.1101], ["Ga", 0.3333, 0.6667, 0.1101], ["Ga", 0.3333, 0.1667, 0.1101], ["Ga", 0.5, 0.5, 0.1101], ["Ga", 0.6667, 0.8333, 0.1101], ["Ga", 0.5, 0.0, 0.1101], ["Ga", 0.6667, 0.3333, 0.1101], ["Ga", 0.8333, 0.6667, 0.1101], ["Ga", 0.8333, 0.1667, 0.1101], ["N", 0.1667, 0.6667, 0.1237], ["N", 0.3333, 1.0, 0.1237], ["N", 0.1667, 0.1667, 0.1237], ["N", 0.3333, 0.5, 0.1237], ["N", 0.5, 0.8333, 0.1237], ["N", 0.5, 0.3333, 0.1237], ["N", 0.6667, 0.6667, 0.1237], ["N", 0.8333, 1.0, 0.1237], ["N", 0.6667, 0.1667, 0.1237], ["N", 0.8333, 0.5, 0.1237], ["N", 0.0, 0.8333, 0.1237], ["N", 1.0, 0.3333, 0.1237], ["Ga", 0.1667, 0.6667, 0.1652], ["Ga", 0.3333, 1.0, 0.1652], ["Ga", 0.1667, 0.1667, 0.1652], ["Ga", 0.3333, 0.5, 0.1652], ["Ga", 0.5, 0.8333, 0.1652], ["Ga", 0.5, 0.3333, 0.1652], ["Ga", 0.6667, 0.6667, 0.1652], ["Ga", 0.8333, 1.0, 0.1652], ["Ga", 0.6667, 0.1667, 0.1652], ["Ga", 0.8333, 0.5, 0.1652], ["Ga", 0.0, 0.8333, 0.1652], ["Ga", 1.0, 0.3333, 0.1652], ["N", 0.0, 0.5, 0.1788], ["N", 0.1667, 0.8333, 0.1788], ["N", 0.0, 0.0, 0.1788], ["N", 0.1667, 0.3333, 0.1788], ["N", 0.3333, 0.6667, 0.1788], ["N", 0.3333, 0.1667, 0.1788], ["N", 0.5, 0.5, 0.1788], ["N", 0.6667, 0.8333, 0.1788], ["N", 0.5, 0.0, 0.1788], ["N", 0.6667, 0.3333, 0.1788], ["N", 0.8333, 0.6667, 0.1788], ["N", 0.8333, 0.1667, 0.1788], ["Ga", 0.0, 0.5, 0.2202], ["Ga", 0.1667, 0.8333, 0.2202], ["Ga", 0.0, 0.0, 0.2202], ["Ga", 0.1667, 0.3333, 0.2202], ["Ga", 0.3333, 0.6667, 0.2202], ["Ga", 0.3333, 0.1667, 0.2202], ["Ga", 0.5, 0.5, 0.2202], ["Ga", 0.6667, 0.8333, 0.2202], ["Ga", 0.5, 0.0, 0.2202], ["Ga", 0.6667, 0.3333, 0.2202], ["Ga", 0.8333, 0.6667, 0.2202], ["Ga", 0.8333, 0.1667, 0.2202], ["N", 0.1667, 0.6667, 0.2338], ["N", 0.3333, 1.0, 0.2338], ["N", 0.1667, 0.1667, 0.2338], ["N", 0.3333, 0.5, 0.2338], ["N", 0.5, 0.8333, 0.2338], ["N", 0.5, 0.3333, 0.2338], ["N", 0.6667, 0.6667, 0.2338], ["N", 0.8333, 1.0, 0.2338], ["N", 0.6667, 0.1667, 0.2338], ["N", 0.8333, 0.5, 0.2338], ["N", 0.0, 0.8333, 0.2338], ["N", 1.0, 0.3333, 0.2338], ["H", 0.3333, 1.0, 0.2554], ["H", 0.1667, 0.1667, 0.2554], ["H", 0.3333, 0.5, 0.2554], ["H", 0.5, 0.8333, 0.2554], ["H", 0.6667, 0.6667, 0.2554], ["H", 0.6667, 0.1667, 0.2554], ["H", 0.8333, 0.5, 0.2554], ["H", 0.0, 0.8333, 0.2554], ["H", 1.0, 0.3333, 0.2554], ["O", 0.2118, 0.4777, 0.8543], ["Si", 0.4921, 0.253, 0.8101], ["O", 0.9168, 0.5632, 0.8226], ["O", 0.3847, 0.1869, 0.9624], ["O", 0.4896, 0.5448, 0.9663], ["O", 0.4087, 0.7782, 0.721], ["O", 0.6332, 0.682, 0.8234], ["Be", 0.7572, 0.8085, 0.7044], ["O", 0.0537, 0.0884, 0.7645], ["O", 0.9409, 0.519, 0.8761], ["Si", 0.3575, 0.536, 0.9496], ["Si", 0.2511, 0.3665, 0.867], ["Be", 0.1339, 0.2869, 0.9263], ["O", 0.0844, 0.8696, 0.766], ["O", 0.532, 0.4124, 0.8159], ["O", 0.6778, 0.3137, 0.718], ["Be", 0.1076, 0.1103, 0.6993], ["O", 0.6526, 0.3785, 0.9655], ["O", 0.8573, 0.3006, 0.8323], ["O", 0.3591, 0.5112, 0.8116], ["Si", 0.5171, 0.5476, 0.8078], ["Si", 0.5953, 0.3885, 0.7026], ["Si", 0.349, 0.4475, 0.651], ["Si", 0.3027, 0.6337, 0.742], ["O", 0.1809, 0.2275, 0.7215], ["O", 0.8535, 0.2356, 0.7038], ["O", 0.5657, 0.1798, 0.9272], ["Si", 0.3135, 0.8338, 0.6965], ["O", 0.3335, 0.9001, 0.7761], ["Be", 0.7166, 0.975, 0.875], ["O", 0.5007, 0.2848, 0.6783], ["O", 0.8404, 0.3809, 0.7807], ["O", 0.1922, 0.6794, 0.6801], ["O", 0.3218, 0.3669, 0.6804], ["O", 0.0517, 0.9913, 0.6359], ["O", 0.7481, 0.7274, 0.7308], ["Si", 0.8396, 0.3978, 0.8965], ["Be", 0.7543, 0.7572, 0.8417], ["Si", 0.9308, 0.4355, 0.8101], ["O", 0.9035, 0.8598, 0.9122], ["Be", 0.9741, 0.2335, 0.6912], ["Si", 0.2054, 0.9967, 0.6538], ["Be", 0.5523, 0.1847, 0.8951], ["O", 0.1478, 0.7921, 0.9601], ["O", 0.7366, 0.0179, 0.9068], ["O", 0.3418, 0.3246, 0.7665], ["Si", 0.7075, 0.2015, 0.846], ["Be", 0.4854, 0.2924, 0.6471], ["O", 0.0192, 0.9715, 0.9615], ["Be", 0.2054, 0.187, 0.7548], ["Si", 0.007, 0.9469, 0.7811], ["O", 0.782, 0.4626, 0.9193], ["Be", 0.4258, 0.2537, 0.7548], ["O", 0.8438, 0.7018, 0.8612], ["O", 0.7925, 0.133, 0.9593], ["O", 0.1137, 0.3955, 0.6944], ["O", 0.3452, 0.7338, 0.6277], ["O", 0.6329, 0.3038, 0.6317], ["Si", 0.5868, 0.8919, 0.7272], ["Si", 0.2452, 0.9359, 0.7546], ["Be", 0.973, 0.9728, 0.6673], ["O", 0.5442, 0.2585, 0.7763], ["O", 0.3027, 0.1016, 0.7482], ["O", 0.2111, 0.3753, 0.9562], ["O", 0.6744, 0.8825, 0.7017], ["O", 0.6985, 0.2729, 0.8779], ["Si", 0.2559, 0.0167, 0.8895], ["O", 0.9623, 0.5094, 0.9618], ["Si", 0.5217, 0.2797, 0.9425], ["O", 0.6551, 0.6331, 0.9018], ["O", 0.3216, 0.6516, 0.962], ["O", 0.037, 0.5496, 0.6327], ["Si", 0.4712, 0.7601, 0.649], ["O", 0.5872, 0.2073, 0.8276], ["Be", 0.7977, 0.4894, 0.9503], ["O", 0.6994, 0.538, 0.6867], ["O", 0.8365, 0.8339, 0.7818], ["Si", 0.8175, 0.6606, 0.6674], ["Si", 0.1877, 0.0881, 0.8339], ["Be", 0.3277, 0.7772, 0.7926], ["O", 0.4036, 0.5626, 0.9173], ["O", 0.6244, 0.1348, 0.6748], ["O", 0.169, 0.9842, 0.8603], ["O", 0.2437, 0.8708, 0.7223], ["O", 0.8961, 0.3009, 0.9128], ["O", 0.5989, 0.046, 0.7268], ["Si", 0.2403, 0.5507, 0.8228], ["Si", 0.6701, 0.184, 0.642], ["O", 0.4606, 0.4197, 0.6324], ["Si", 0.7934, 0.7612, 0.8881], ["O", 0.0529, 0.9878, 0.8145], ["O", 0.9872, 0.1083, 0.6825], ["O", 0.3417, 0.511, 0.7295], ["O", 0.5681, 0.5922, 0.7725], ["Be", 0.9096, 0.5988, 0.8531], ["O", 0.3257, 0.9638, 0.6727], ["O", 0.424, 0.4419, 0.8719], ["O", 0.8562, 0.6544, 0.9617], ["O", 0.6789, 0.0498, 0.8533], ["O", 0.1501, 0.5843, 0.731], ["O", 0.5119, 0.3976, 0.7295], ["O", 0.4292, 0.6085, 0.6615], ["O", 0.7891, 0.6398, 0.6338], ["O", 0.1697, 0.0571, 0.9138], ["O", 0.3481, 0.673, 0.7729], ["Be", 0.6994, 0.3231, 0.7714], ["O", 0.8448, 0.8152, 0.677], ["O", 0.4914, 0.3788, 0.922], ["O", 0.963, 0.6612, 0.6737], ["O", 0.2946, 0.7145, 0.8223], ["O", 0.1281, 0.0001, 0.6828], ["O", 0.4109, 0.1365, 0.883], ["O", 0.3301, 0.1396, 0.8153], ["O", 0.1955, 0.2281, 0.8469], ["Be", 0.1181, 0.5354, 0.7017], ["Si", 0.2432, 0.3793, 0.7079], ["Si", 0.6952, 0.1834, 0.7075], ["O", 0.9907, 0.1373, 0.9284], ["Be", 0.4732, 0.998, 0.662], ["Be", 0.4466, 0.461, 0.7514], ["Si", 0.0191, 0.0002, 0.928], ["O", 0.8175, 0.2083, 0.6321], ["O", 0.5324, 0.0376, 0.6305], ["Be", 0.9978, 0.6613, 0.9565], ["Si", 0.8384, 0.1457, 0.9258], ["O", 0.2502, 0.8799, 0.904], ["O", 0.208, 0.3907, 0.6329], ["O", 0.7528, 0.8558, 0.8674], ["Si", 0.497, 0.5019, 0.9021], ["O", 0.1536, 0.8308, 0.6362], ["O", 0.6257, 0.848, 0.7569], ["O", 0.4568, 0.8578, 0.6738], ["O", 0.6215, 0.828, 0.6337], ["Be", 0.2239, 0.8389, 0.9326], ["O", 0.1865, 0.324, 0.898], ["Si", 0.7018, 0.752, 0.7612], ["O", 0.329, 0.1351, 0.6353], ["O", 0.0906, 0.4673, 0.8056], ["Si", 0.0874, 0.6768, 0.6538]]}, "definitions": "The barrier for holes is the channel's valence edge less the insulator's, and that for electrons is the insulator's conduction edge less the channel's. By our own rule, the glass's valence edge passes over one filled level for every 20 anions, which in oxides usually puts it 0.2 to 0.7 eV under the highest, and with nitrogen can put it further. Its conduction edge passes over up to as many empty levels that are spread over fewer than ten atoms.", "run_times": ["r²SCAN and HSE06 on the channel's crystal (4 atoms): 11 s on 16 vCPUs (Intel Xeon).", "melt, quench and vibrations of the glass with PET-MAD, 6 runs (125 atoms): 1,884 to 1,982 s each on 4 vCPUs (AMD EPYC).", "r²SCAN relaxation of the glass in the DFT code, 6 runs (125 atoms): 118 to 364 s each on 16 vCPUs (AMD EPYC).", "levels of the glass in the DFT code, once with HSE06 and twice with dielectric-dependent PBE0, 6 runs (125 atoms): 246 to 397 s each on 16 vCPUs (AMD EPYC, Intel Xeon).", "melt and quench of the insulator on the channel with PET-MAD, 10 runs (307 atoms): 826 to 3,410 s each on 16 vCPUs (AMD EPYC, Intel Xeon).", "r²SCAN relaxation of the stack in the DFT code, 10 runs (397 atoms): 290 to 1,645 s each on 16 vCPUs (AMD EPYC, Intel Xeon)."]}